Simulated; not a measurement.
{"formula": "Rb2K2V2O7", "space_group": "C2/m", "property": "effective masses", "method": {"name": "r²SCAN without spin–orbit coupling or phonons, as the bare bands' conductivity masses, averaged over each edge's carriers at 300 K", "program": "The DFT code and BoltzTraP2 26.3.1"}, "notes": ["A carrier's mass is the harmonic mean over directions.", "The distance to the next band is the least at one k-point, among the states within 0.1 eV of the edge.", "A density-of-states mass gives the effective density of states at 300 K, and can lie under the conductivity mass where a band isn't parabolic.", "Coordinates of k are in the reciprocal axes of the conventional cell.", "The remaining notes are on the crystal's structure and ground state.", "In a chromate or an alkali metal's vanadate, the gap in r²SCAN can be too wide, as four were by 15 to 23% in our tests."], "caution": "Some of these results are doubtful; see the notes after them.", "structure": {"cell": {"a": 10.415, "b": 6.255, "c": 7.39, "beta": 102.14}, "sites": [["Rb", "4i", 0.3271, 0, 0.2976], ["K", "2a", 0, 0, 0], ["K", "2c", 0, 0, 0.5], ["V", "4i", 0.3656, 0, 0.7991], ["O", "2b", 0, 0.5, 0], ["O", "4i", 0.2164, 0, 0.8531], ["O", "8j", 0.1139, 0.2799, 0.3227]], "relaxed_in": "r²SCAN", "starting_structure": "a calculated one, made by putting other elements into a structure from the Materials Project or the Crystallography Open Database and relaxing it with the learned potential PET-OMat"}, "values": {"electron_mass_mₑ": 5.1, "electron_masses_by_direction_mₑ": {"along b": 3.6, "at 5° from the normal to the bc plane": 4.7, "at 5° from c": 10}, "electron_density_of_states_mass_mₑ": 4.4, "effective_density_of_conduction_states_at_300_K_per_cm3": 2.3e+20, "conduction_bottom_at": "zone-boundary point k = (1, 0, 0)", "distance_to_the_next_conduction_band_eV": 0.03, "hole_mass_mₑ": 7.8, "hole_masses_by_direction_mₑ": {"along a": 4.8, "along b": 7.8, "normal to the ab plane": 21}, "hole_density_of_states_mass_mₑ": 7.4, "effective_density_of_valence_states_at_300_K_per_cm3": 5.1e+20, "valence_top_at": "Γ", "distance_to_the_next_valence_band_eV": 0.03}, "ground_state": {"method": "r²SCAN", "program": "dft", "energy_above_hull_meV_per_atom": 0, "magnetic_order": "none"}, "notes_on_the_results": {"on_the_method": {"known_error": "We have no test on bands as narrow as its electrons' and holes', whose masses depend strongly on the functional, and whose real carriers often hop as small polarons."}}, "run_times": {"this_property": ["r²SCAN single point with band energies, 4 runs (13 atoms, 45 k-points): from 6 s (bands at 69 k-points) to 15 s (bands at 320 k-points) on 16 vCPUs, summing to 38 s.", "BoltzTraP2, band interpolation and Boltzmann transport (13 atoms, 6 bands, 335 irreducible k-points): 5 s on 4 vCPUs (AMD EPYC).", "Together these used 10 vCPU-minutes."]}}